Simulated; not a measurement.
{"formula": "Ag2FeInO4", "space_group": "P-3m1", "property": "band gap", "method": {"name": "HSE06, without phonons or spin–orbit coupling", "program": "dft", "known_error": "In our tests on 44 magnetic insulators of 3d metals, HSE06 missed the measured gap, mostly an edge of absorption, by 0.7 eV on average, and was usually too wide."}, "notes": ["Whether the gap is direct is judged in the zone of the magnetic cell, which is 4 times as large as the crystal's primitive cell and folds its bands.", "HSE06 with spin–orbit coupling isn't set up here for magnets.", "Spin–orbit coupling, which is left out, may change this gap.", "The remaining notes are on the crystal's structure and ground state.", "r²SCAN+U can choose the wrong magnetic order, or give one to a crystal that really has none."], "caution": "The crystal's structure or ground state is in some doubt; see the notes after the results.", "structure": {"cell": {"a": 3.168, "c": 12.535}, "sites": [["Ag", "2d", "1/3", "2/3", 0.2431], ["Fe", "1a", 0, 0, 0], ["In", "1b", 0, 0, 0.5], ["O", "2d", "1/3", "2/3", 0.0772], ["O", "2d", "1/3", "2/3", 0.4097]], "relaxed_in": "r²SCAN+U (U = 2.5 eV on Fe)", "starting_structure": "a calculated one from the Open Quantum Materials Database"}, "values": {"band_gap_eV": 1.94, "gap_type": "indirect", "least_direct_gap_eV": 2.13, "band_gap_with_spin_orbit_eV": null, "sizes_of_the_largest_moments_within_atomic_spheres_μB": {"Fe": 4.08}}, "ground_state": {"method": "r²SCAN+U", "program": "dft", "energy_above_hull_meV_per_atom": 28, "band_gap_eV": 1.06, "magnetic_order": "antiferromagnetic"}, "notes_on_the_results": {"notes": ["The remaining notes are on the crystal's structure and ground state.", "In its magnetic order, a distortion shifts atoms by up to 0.01 Å, which is averaged out in the structure that is given."]}, "run_times": {"this_property": ["HSE06 single point with band energies (32 atoms, 20 k-points, bands at 4 k-points, spin-polarised): 78 s on 32 vCPUs (AMD EPYC)."]}}